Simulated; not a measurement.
{"property": "adsorption energy", "adsorbate": "SF6", "adsorbate_name": "sulfur hexafluoride", "adsorbate_formula": "F6S", "surface": "bare hexagonal La₂O₃(0001)", "series": ["Adsorption of fluorinating gases on bare hexagonal La₂O₃(0001), changing the gas", "Adsorption of the compounds MF6 on bare hexagonal La₂O₃(0001), changing the central atom M", "Adsorption of SF6 on bare oxides, changing the oxide"], "definition": "The energy of the slab with one adsorbate, less those of the relaxed clean slab and the free adsorbate, so that a negative one means binding. It has no zero-point, thermal or spin–orbit term.", "method": "Plane-wave PAW DFT, with a dipole correction and Gaussian smearing of 0.01 eV, extrapolated to none. r²SCAN+rVV10 relaxed the slabs at a cutoff of 570 eV with the Γ point. rev-vdW-DF2, RPBE-D3, HSE06-D3 and ωB97M-V are self-consistent single points on those structures, at 510 eV (570 for ωB97M-V). D3 is the dftd3 library's, with zero damping for RPBE and Becke–Johnson damping for HSE06. The free adsorbate is in a box, at Γ. The DFT code's cutoffs are the middle of a smooth edge, and its single points have its search for lower electronic states. The slab's runs have no spin, and that with the adsorbate was tested for a magnetic state.", "slab": "The slab was cut from the bulk crystal, with 2 layers of five planes, of which the lowest is held. Its back is bare and relaxed. Its cell has 54 O and 36 La, and one adsorbate on one side, which is 0.83 per nm².", "search": "The learned potential PET-MAD with D3 and another learned potential proposed poses from 240 starts and 48 further moves. DFT took a few steps in 10 trials, and went on to relax 5. The search was for the whole molecule, and didn't look for its reactions, whose products may lie much lower. Starts were put in contact, so a barrier may lie between the gas and a structure here.", "known_errors": "Against 25 measured energies of small molecules on bare MgO, TiO₂ and ZnO, r²SCAN+rVV10 passed our check. It missed them by 0.12 eV on average (20% of their mean), always binding too strongly, and changes between like cases by 0.08 eV (23%). The other methods' errors in the energies were 9% in rev-vdW-DF2, 17% in RPBE-D3, 24% in HSE06-D3 and 19% in ωB97M-V. None of those adsorbates had F or S, so this case counts as unchecked. In 76 adsorptions of molecules on silicon and, less often, its oxide and nitride, mostly weak ones, the mean differences from our values corrected to CCSD(T) were 8% (0.05 eV) for r²SCAN+rVV10, 10% for rev-vdW-DF2, 12% for ωB97M-V, 15% for RPBE-D3 and 17% for HSE06-D3. In 70 random cases, two searches that were at least as thorough as this one differed by over 0.05 eV in five (by up to 1.2 eV, or about 50%), and in a sixth only one of them found a minimum with the molecule whole. So a lower structure is missed in a few per cent or more. In 25 cases, 1.3 to 2 times the area moved the energy by 0.02 eV on average (1%), and 0.19 at most. In 27 cases on nine crystalline faces, a slab half as thick again moved it by 0.01 eV on average (1%) and 0.08 at most, but on rutile TiO₂(110) the thickness moved it by up to 0.3 eV (12%).", "adsorption_energy_eV": {"r²SCAN+rVV10": -0.31, "rev-vdW-DF2": -0.21, "RPBE-D3": -0.2, "HSE06-D3": -0.34, "ωB97M-V": -0.3}, "agreement": "The 5 functionals agree on the sign. They span 0.14 eV, or 45% of r²SCAN+rVV10's value.", "lower_product_from_another_start": {"about": "So in r²SCAN+rVV10 the whole adsorbate is at best metastable. The barrier to this wasn't calculated and may be high, and other products may lie lower.", "binding": "It is split into F4S (bonded to the surface's La) and 2 × F (bonded to the surface's La). Within the adsorbate 2 S–F bonds opened. Within the slab 1 La–O bond opened and 1 La–O and 1 O–O bonds formed.", "energy_from_the_same_zero_eV": {"r²SCAN+rVV10": -1.48, "rev-vdW-DF2": -1.71, "RPBE-D3": -1.54, "HSE06-D3": -1.36, "ωB97M-V": -1.53}}, "in_r²SCAN+rVV10": {"geometry": {"about": "A bond here is a distance within 0.4 Å of the sum of two covalent radii, or 0.3 Å with H.", "binding": "1 of its F is bonded to 1 La of the surface.", "bonds_to_the_surface": {"adsorbate F (which had bonds to 1 S) to surface La (which had bonds to 6 O)": {"ang": [2.94], "bond_index_ICOBI": [0.09]}}, "height_of_its_lowest_F_over_the_outermost_O_ang": 2.18, "its_most_changed_bonds_free_and_adsorbed_ang": {"S–F": [[1.574, 1.589], [1.574, 1.57], [1.574, 1.578], [1.574, 1.57]]}, "largest_move_in_the_slab_but_for_H_ang": {"O": 0.02}, "shortest_distance_to_its_periodic_images_ang": 8.65}, "parts_of_the_energy_eV": {"straining_the_slab": 0.0, "straining_the_adsorbate": 0.0, "joining_the_two_in_those_shapes": -0.31}, "rVV10's_term_within_the_whole_eV": -0.21, "bader_charges_e": {"net_on_the_adsorbate's_atoms": -0.04, "at_its_closest_bonds_before_and_after": {"adsorbate F (which had bonds to 1 S)": [-0.69, -0.7], "surface La (which had bonds to 6 O)": [2.09, 2.09]}}, "dipole_of_the_free_adsorbate_debye": 0.0, "shift_of_the_vacuum_level_on_adsorption_eV": -0.13, "other_relaxed_structures": [{"binding": "Its F is near enough to the surface's La for a long or partial bond.", "closest_bonds": ["adsorbate F (which had bonds to 1 S) to surface La (which had bonds to 6 O), 3.23 Å"], "energy_from_the_same_zero_eV": -0.28}], "structure": {"about": "In Å, from the slab's nearest atom, with z along the outward normal.", "cell_ang": [[11.786, 0.0, 0.0], [-5.893, 10.207, 0.0], [0.0, 0.0, 31.0]], "adsorbate": ["S -1.14 -0.66 3.98", "F -0.10 -0.06 2.94", "F -0.35 -2.02 3.97", "F -2.04 -1.17 2.79", "F -0.23 -0.14 5.15", "F -1.92 0.71 3.97", "F -2.16 -1.25 5.01"], "nearest_atoms_of_the_slab": ["La 0.00 0.00 0.00", "O -3.94 -2.27 0.60", "O -1.97 1.14 0.59", "O 0.00 -2.28 0.59", "O 1.96 1.13 0.61", "La -3.93 0.00 0.00", "La -1.97 -3.41 0.00", "O -1.97 -1.14 -1.50", "La 1.97 -3.41 0.00", "La -1.97 3.41 0.00"]}}, "orbital_levels_from_the_vacuum_eV": {"about": "A thin slab's edges differ from a thick crystal's, and may be those of either face. An empty level within 1.2 eV of the vacuum is left out.", "r²SCAN+rVV10": {"clean_slab_over_the_whole_zone": {"highest_filled": -5.74, "lowest_empty": -1.34}, "free_adsorbate": {"highest_filled": -10.69, "lowest_empty": -2.46}, "clean_slab_on_the_mesh": {"highest_filled": -5.81, "lowest_empty": -1.34}, "with_the_adsorbate_on_the_mesh": {"highest_filled": -5.67, "lowest_empty": -2.68, "shares_of_those_on_the_adsorbate": [0.0, 0.97]}}, "HSE06": {"clean_slab_over_the_whole_zone": {"highest_filled": -6.36}, "free_adsorbate": {"highest_filled": -12.01, "lowest_empty": -2.0}, "clean_slab_on_the_mesh": {"highest_filled": -6.44}, "with_the_adsorbate_on_the_mesh": {"highest_filled": -6.31, "lowest_empty": -2.17, "shares_of_those_on_the_adsorbate": [0.0, 0.96]}}}, "runs_below": "They are those on the slab with its adsorbate, and any that ran out of memory. The references' had like inputs, and are left out with their warnings. The first steps were stopped after six on purpose, which the DFT code can call a failure.", "run_times": ["relaxations with a learned potential, and not DFT (97 atoms): 23 s on one shared H100.", "search for poses with the learned potential PET-MAD-S 1.6.0 and D3 (97 atoms): 1,033 s on 16 vCPUs (AMD EPYC).", "r²SCAN+rVV10 first steps from several poses in the DFT code, 3 runs (97 atoms): 178 to 1,119 s each on 8 vCPUs (AMD EPYC, Intel Xeon).", "r²SCAN+rVV10 relaxation, 3 runs (97 atoms): 233 to 391 s each on 8 vCPUs (Intel Xeon).", "r²SCAN+rVV10 single point, 3 runs (97 atoms): 100 to 270 s each on 8 vCPUs (AMD EPYC, Intel Xeon).", "rev-vdW-DF2 and RPBE single points, 2 runs (97 atoms): 46 to 147 s each on 8 vCPUs (AMD EPYC, Intel Xeon).", "HSE06 single point, 2 runs (97 atoms): 421 to 578 s each on 8 vCPUs (Intel Xeon).", "ωB97M-V single point, 2 runs (97 atoms): 1,167 to 1,796 s each on 8 vCPUs (AMD EPYC, Intel Xeon)."]}